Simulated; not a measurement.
{"stack_from_the_bottom_up": "Cu(111) | 15 atomic planes of Ta-terminated rock-salt TaN(111) | Cu(111)", "subject": "The electrical resistance and the adhesion of a thin crystalline layer between two conductors, as at the floor of a via in a chip's wiring.", "series": ["Conductors on both sides of 15 atomic planes of Ta-terminated rock-salt TaN(111) (what changes is the conductor, and with it the match of the lattices)", "Films of Ta-terminated rock-salt TaN(111) between two crystals of Cu(111) (what changes is the film's thickness)"], "method": {"structure": "Plane-wave PAW r²SCAN in our DFT code, at 0 K, with a smooth cutoff centred on 510 eV and no spin–orbit coupling. The slab has 263 atoms and 73 Å², with vacuum beyond it and a dipole correction. Its crystals share one plane lattice, at which each bulk was relaxed along the normal. Each lead's outer planes keep that bulk's spacing, and the upper ones move as one block. The rest was relaxed with 12 k-points in the plane and 0.2 eV of Gaussian smearing, without spin.", "search": "The learned potentials PET-MAD-XS and PET-MAD proposed forms, in 765 relaxations and short anneals. Those varied each crystal's translation and twin, and the number of each lead's atoms at its face (by whole formula units), which come from or go to its bulk. 2 of 2 independent searches ended within 0.01 J/m² of PET-MAD's lowest. r²SCAN relaxed 6 forms, and the lowest that kept both leads' crystals whole is given, whose start PET-MAD had put 0.09 J/m² over its own. The faces, their terminations and orientation, and the repeat were chosen, and not searched. The interfaces were kept sharp, so mixing and reaction weren't tried. A separate search, which let N move, follows the structure.", "resistance": "Landauer transmission at zero bias between two semi-infinite perfect crystals, from plane-wave PAW DFT in our DFT code, in r²SCAN, PBEsol and LAK (the meta-GGA of Lebeda, Aschebrock and Kümmel), all on one structure. The junction's potential comes from a slab of 393 atoms, with about 15 Å or more of each crystal, k-points that span 38 Å or more, a Gaussian smearing of 0.1 eV and no search for lower electronic states. Each crystal's potential comes from a bulk run of its own. The plane waves fade out smoothly around 510 eV in r²SCAN, 480 eV in PBEsol and 570 eV in LAK. The conductance per area, G, is averaged over the electrons' energies at 300 K, with the atoms at rest, and is summed over 74 inequivalent k-points in r²SCAN, on a fixed mesh of 12×12. With G₁ and G₂ the perfect crystals' ballistic conductances, the specific resistance is 1/G − (1/G₁ + 1/G₂)/2, a formula that takes the arriving electrons' directions to be randomised. 1 fΩ m² is 10⁻¹⁵ Ω m².", "adhesion": "The work of adhesion parts two materials. A bare lead is left with a perfect, pure face, for which any atoms come from or go to its bulk, and a film stays on its other side. The stack has the same layers from both ends, so only its upper side was parted. Each half keeps the stack's plane lattice, and was shaken and relaxed by r²SCAN, with no search for reconstructions. The energies are single points with 24 k-points and 0.15 eV of smearing, extrapolated to none, each with a search for lower electronic states, which tries other magnetic orders in r²SCAN only. PBEsol and RPBE use r²SCAN's structures, scaled evenly to their own mean volume of the two leads."}, "checks_and_errors": {"resistance": "This method missed its lab check. On sharp joins of 27 pairs of elemental metals, the main method differed from the resistances measured in cold, mostly sputtered multilayers by a factor of 1.8 on average, with 16 too high, and several off by over threefold. A magnet counted by a quarter of the sum of its two spins' resistances. Without the 4 pairs that mix most in those samples the mean factor was 1.6. Where two pairs' measurements differ by over 75%, it ordered them rightly 83% of the time. Through a layer of h-BN it was many orders of magnitude under the one measurement, whose transferred sheet may not have been in clean contact. We found no usable measurement for a conducting liner, a residue or a compound's join. As a second code, SIESTA with TBtrans repeated 88 of our smaller junctions in PBEsol, on the same structures and by the same formula. Of those, 53 had a liner or residue, and 81 were drawn at random. It gave no result on 2 more. It hadn't finished 2 more. Our DFT code's whole resistance differed from SIESTA's by a median 1.9%, and by at most 17%.", "adhesion": "Works of adhesion missed our lab check, on 12 similar pairs, nearly all with Cu. Clean cells at 0 K differed from the measurements, most of which were made hot, by 99% of their size on average (10 too high).", "our_tests_of_these_stacks": "In 12 stacks, longer leads with refined k-points moved the resistance by under 4%, but by 9% through graphene. In eight, denser k-points moved the work by under 1%. Relaxing 4 Å more of each lead moved the work by up to 3%, and the resistance by up to 4% in six joins and by 5, 9 and 21% through three crystalline films. In 11 such stacks drawn at random, a search of twice the effort from another seed found a form over 0.01 J/m² lower once, by 0.08 J/m². The match matters more: Mo(001) | TiN(001) | Mo(001) had about three times the resistance and twice the adhesion with Mo[100] along TiN[110], atom for atom, as with their cube axes aligned, at 8:9 cells.", "limits": "The film has no vacancies or grain boundaries, and its atoms are at rest, so it lacks a real film's own resistivity, and its resistance needn't rise with its thickness. A real liner is often amorphous, off its formula or oxidised. A small repeat has no widely spaced misfit dislocations, and fixes the crystals' orientation and strain. The given work keeps TaN's Ta face ideal, both in the stack and bare, though the bare face is only a local minimum. "}, "layers_in_r²SCAN": {"lower Cu": {"crystal": "fcc", "surface_cells": 13, "principal_strains_in_the_plane_percent": [0.8, 0.8], "strain_along_the_normal_percent": -0.5}, "TaN": {"crystal": "rock salt", "surface_cells": 9, "principal_strains_in_the_plane_percent": [-1.5, -1.5], "height_from_its_lowest_atom_to_its_highest_A": 19.01, "mean_and_largest_distance_of_an_atom_from_its_crystal's_site_A": [0.18, 0.48], "least_angle_between_its_closest_rows_of_metal_atoms_and_those_of_the_crystal_below_deg": 14}, "upper Cu": {"crystal": "fcc", "surface_cells": 13, "principal_strains_in_the_plane_percent": [0.8, 0.8], "strain_along_the_normal_percent": -0.5, "least_angle_between_its_closest_rows_of_metal_atoms_and_those_of_the_crystal_below_deg": 14, "orientation": "the lower lead's, turned by 180° about the normal"}, "atoms_added_to_the_lower_and_the_upper_lead's_perfect_face": [-1, -1]}, "resistance": {"by_method": {"r²SCAN": {"specific_resistance_fOhm_m2": 3.94, "conductance_per_fOhm_m2": 0.2068, "perfect_crystal's_ballistic_conductance_per_fOhm_m2": 1.11, "percent_of_channels_reflected": 81.4, "change_in_the_resistance_on_every_other_k_point_percent": 0.0}, "PBEsol": {"specific_resistance_fOhm_m2": 3.67, "conductance_per_fOhm_m2": 0.2187, "perfect_crystal's_ballistic_conductance_per_fOhm_m2": 1.11, "percent_of_channels_reflected": 80.3, "change_in_the_resistance_on_every_other_k_point_percent": -0.3}, "LAK": {"specific_resistance_fOhm_m2": 4.08, "conductance_per_fOhm_m2": 0.2011, "perfect_crystal's_ballistic_conductance_per_fOhm_m2": 1.11, "percent_of_channels_reflected": 82.0, "change_in_the_resistance_on_every_other_k_point_percent": -0.6}}, "range_across_methods_as_percent_of_their_mean": 10.4, "what_it_adds_to_a_via_of_10_by_10_nm_in_r²SCAN_ohm": 39.4}, "adhesion": {"TaN | upper Cu": {"work_of_adhesion_J_m2": {"r²SCAN": 4.04, "PBEsol": 4.31, "RPBE": 3.33}, "work_functions_of_the_parted_faces_in_r²SCAN_eV": {"lower half": 5.01, "upper half": 4.82}}}, "other_low_forms": [{"r²SCAN_energy_over_the_given_form_J_m2": 0.002, "atoms_added_to_the_lower_and_the_upper_lead's_perfect_face": [0, 0], "r²SCAN_specific_resistance_fOhm_m2": 3.07}], "bonds_and_charges_in_r²SCAN": {"lower Cu | TaN": {"spacing_of_the_two_first_layers_A": 2.11, "their_ranges_of_heights_A": [0.15, 0.64], "pairs_of_the_two_materials": {"Cu-N": {"shortest_A": 3.3}, "Cu-Ta": {"shortest_A": 2.55, "within_3.32_A": {"per_nm2": 49.3, "mean_A": 2.78}}}, "atoms_at_the_interface": {"lower Cu": {"Cu": {"atoms": 12, "mean_bader_charge_e": -0.3}}, "TaN": {"Ta": {"atoms": 9, "mean_bader_charge_e": 1.31}}}}, "TaN | upper Cu": {"spacing_of_the_two_first_layers_A": 2.11, "their_ranges_of_heights_A": [0.63, 0.11], "pairs_of_the_two_materials": {"N-Cu": {"shortest_A": 3.34}, "Ta-Cu": {"shortest_A": 2.56, "within_3.32_A": {"per_nm2": 49.3, "mean_A": 2.78}}}, "atoms_at_the_interface": {"TaN": {"Ta": {"atoms": 9, "mean_bader_charge_e": 1.31}}, "upper Cu": {"Cu": {"atoms": 12, "mean_bader_charge_e": -0.3}}}}, "the leads' deeper relaxed planes": {"lower Cu": {"Cu": {"atoms": 26, "mean_bader_charge_e": 0.0}}, "upper Cu": {"Cu": {"atoms": 26, "mean_bader_charge_e": 0.0}}}, "net_bader_charge_e_per_nm2": {"lower Cu": -5.0, "TaN": 10.0, "upper Cu": -5.0}}, "notes": ["These values are for the TaN's ideal Ta face. The lowest form that we found with N moved out from beneath such a face (2 N at the lower face and 2 N at the upper face, where each plane has 9 sites) is 0.49 J/m² lower in r²SCAN (6% of the two interfaces' summed works). Its resistance in fΩ m² is 5.26 in r²SCAN, 4.79 in PBEsol and 5.41 in LAK. Parting that form where it has such N takes 2.99 and 3.05 J/m² in r²SCAN, counted to bare TaN that keeps the moved N, and not to the ideal bare face, which mostly lies higher. That form also has another number of atoms at a conductor's face."], "structure": {"about": "The relaxed slab. Its first 26 atoms and its next 26 are perfect crystal, which the lower and the upper lead continue.", "cell_A": [[9.1866, 0.0, 0.0], [-4.5933, 7.9558, 0.0], [0.0, 0.0, 53.0]], "atoms_A": [["Cu", 4.947, 4.08, 8.553], ["Cu", 4.24, 6.528, 8.553], ["Cu", 8.127, 1.02, 8.553], ["Cu", -1.767, 3.468, 8.553], ["Cu", -2.473, 5.916, 8.553], ["Cu", 1.413, 0.408, 8.553], ["Cu", 0.707, 2.856, 8.553], ["Cu", 0.0, 5.304, 8.553], ["Cu", -0.707, 7.752, 8.553], ["Cu", 3.18, 2.244, 8.553], ["Cu", 2.473, 4.692, 8.553], ["Cu", 1.767, 7.14, 8.553], ["Cu", 5.653, 1.632, 8.553], ["Cu", 3.887, 5.1, 6.5], ["Cu", 3.18, 7.548, 6.5], ["Cu", 7.067, 2.04, 6.5], ["Cu", 6.36, 4.488, 6.5], ["Cu", -3.533, 6.936, 6.5], ["Cu", 0.353, 1.428, 6.5], ["Cu", -0.353, 3.876, 6.5], ["Cu", -1.06, 6.324, 6.5], ["Cu", 2.827, 0.816, 6.5], ["Cu", 2.12, 3.264, 6.5], ["Cu", 1.413, 5.712, 6.5], ["Cu", 5.3, 0.204, 6.5], ["Cu", 4.593, 2.652, 6.5], ["Cu", 4.282, 4.924, 43.256], ["Cu", 4.989, 2.476, 43.256], ["Cu", 5.696, 0.028, 43.256], ["Cu", 1.809, 5.536, 43.256], ["Cu", 2.516, 3.088, 43.256], ["Cu", 3.222, 0.64, 43.256], ["Cu", -0.664, 6.148, 43.256], ["Cu", 0.043, 3.7, 43.256], ["Cu", 0.749, 1.252, 43.256], ["Cu", -3.137, 6.76, 43.256], ["Cu", -2.431, 4.312, 43.256], ["Cu", 7.462, 1.864, 43.256], ["Cu", 3.576, 7.372, 43.256], ["Cu", 3.222, 5.944, 45.309], ["Cu", 3.929, 3.496, 45.309], ["Cu", 4.636, 1.048, 45.309], ["Cu", 0.749, 6.556, 45.309], ["Cu", 1.456, 4.108, 45.309], ["Cu", 2.163, 1.66, 45.309], ["Cu", -1.724, 7.168, 45.309], ["Cu", -1.017, 4.72, 45.309], ["Cu", -0.311, 2.272, 45.309], ["Cu", -4.197, 7.78, 45.309], ["Cu", 5.696, 5.332, 45.309], ["Cu", 6.402, 2.884, 45.309], ["Cu", 7.109, 0.436, 45.309], ["Cu", 8.124, 0.825, 14.793], ["Cu", 7.012, 3.071, 14.719], ["Cu", -2.305, 5.48, 14.66], ["Cu", 1.467, 0.52, 14.792], ["Cu", 0.439, 2.838, 14.81], ["Cu", 0.154, 5.225, 14.711], ["Cu", -0.912, 7.558, 14.723], ["Cu", 2.953, 2.627, 14.747], ["Cu", 2.675, 5.043, 14.67], ["Cu", 1.651, 7.285, 14.713], ["Cu", 5.118, 1.577, 14.694], ["Cu", 4.63, 6.454, 14.675], ["Cu", 6.999, 1.901, 12.64], ["Cu", 6.31, 4.402, 12.603], ["Cu", -3.418, 6.94, 12.639], ["Cu", 0.325, 1.408, 12.698], ["Cu", -0.475, 3.825, 12.702], ["Cu", -1.044, 6.275, 12.623], ["Cu", 2.825, 0.897, 12.706], ["Cu", 2.01, 3.343, 12.667], ["Cu", 1.397, 5.736, 12.621], ["Cu", 5.231, 0.177, 12.62], ["Cu", 4.528, 2.696, 12.644], ["Cu", 3.934, 5.097, 12.614], ["Cu", 3.215, 7.467, 12.689], ["Cu", 5.991, 3.026, 10.586], ["Cu", 5.302, 5.506, 10.585], ["Cu", -4.592, 7.942, 10.619], ["Cu", -0.726, 2.423, 10.617], ["Cu", -1.431, 4.882, 10.591], ["Cu", -2.106, 7.362, 10.595], ["Cu", 1.745, 1.835, 10.624], ["Cu", 1.013, 4.274, 10.602], ["Cu", 0.343, 6.721, 10.57], ["Cu", 4.227, 1.222, 10.597], ["Cu", 3.503, 3.664, 10.595], ["Cu", 2.818, 6.099, 10.591], ["Cu", 6.712, 0.564, 10.593], ["Ta", 6.429, 1.313, 16.896], ["Ta", 0.288, 1.344, 17.04], ["Ta", 3.384, 1.322, 16.925], ["Ta", 0.282, 6.697, 16.881], ["Ta", 3.297, 6.683, 16.845], ["Ta", -2.775, 6.717, 16.836], ["Ta", -1.208, 4.097, 16.854], ["Ta", 1.767, 4.04, 16.85], ["Ta", 4.879, 4.069, 16.4], ["N", 1.794, 7.445, 18.227], ["N", 4.856, 7.337, 18.172], ["N", -1.251, 7.419, 18.221], ["N", 0.287, 4.947, 18.162], ["N", 3.424, 4.855, 17.991], ["N", 6.348, 4.873, 17.98], ["N", -1.343, 2.377, 18.065], ["N", 1.92, 2.336, 18.094], ["N", 4.898, 2.485, 17.856], ["Ta", 4.861, 0.601, 19.291], ["Ta", 7.962, 0.522, 19.274], ["Ta", 1.766, 0.487, 19.279], ["Ta", -1.289, 5.621, 19.514], ["Ta", 1.853, 5.629, 19.498], ["Ta", 4.917, 5.538, 19.429], ["Ta", 6.318, 3.135, 19.399], ["Ta", 0.286, 3.114, 19.347], ["Ta", 3.441, 3.137, 19.399], ["N", 0.283, 6.761, 20.516], ["N", 3.421, 6.686, 20.48], ["N", -2.824, 6.733, 20.666], ["N", -1.215, 3.72, 20.773], ["N", 1.77, 3.771, 20.812], ["N", 4.825, 3.846, 20.913], ["N", 6.384, 1.265, 20.717], ["N", 0.318, 1.306, 20.635], ["N", 3.294, 1.251, 20.698], ["Ta", -1.204, 7.393, 22.06], ["Ta", 1.898, 7.325, 21.957], ["Ta", 4.746, 7.481, 22.0], ["Ta", -2.714, 4.837, 21.827], ["Ta", 0.22, 4.924, 21.939], ["Ta", 3.22, 4.947, 21.927], ["Ta", 4.726, 2.072, 22.145], ["Ta", 7.992, 1.937, 22.071], ["Ta", 1.786, 2.023, 22.152], ["N", -1.407, 5.538, 23.361], ["N", 1.795, 5.578, 23.421], ["N", 4.831, 5.593, 23.21], ["N", 6.39, 3.017, 23.103], ["N", 0.223, 3.165, 23.178], ["N", 3.262, 3.167, 23.291], ["N", 5.053, 0.332, 23.267], ["N", 7.841, 0.222, 23.504], ["N", 1.725, 0.128, 23.374], ["Ta", -2.985, 6.349, 24.684], ["Ta", 0.17, 6.546, 24.399], ["Ta", 3.402, 6.402, 24.742], ["Ta", 4.91, 3.776, 24.604], ["Ta", -1.374, 3.687, 24.603], ["Ta", 1.7, 3.726, 24.694], ["Ta", 3.344, 1.175, 24.43], ["Ta", 6.386, 1.364, 24.665], ["Ta", 0.251, 1.314, 24.53], ["N", 6.428, 4.699, 26.029], ["N", 0.182, 4.766, 25.763], ["N", 3.285, 4.575, 25.929], ["N", 4.702, 1.978, 25.964], ["N", 8.017, 1.97, 26.031], ["N", 1.853, 1.876, 25.859], ["N", -1.331, 7.37, 25.794], ["N", 1.719, 7.387, 25.752], ["N", -4.282, 7.535, 25.885], ["Ta", 4.767, 5.665, 27.142], ["Ta", -1.116, 5.66, 27.217], ["Ta", 1.723, 5.612, 27.213], ["Ta", 3.13, 2.9, 27.247], ["Ta", 6.354, 2.859, 27.075], ["Ta", 0.389, 2.99, 27.163], ["Ta", 1.816, 0.251, 27.302], ["Ta", 4.805, 0.093, 27.228], ["Ta", 7.87, 0.072, 27.18], ["N", 4.825, 3.806, 28.356], ["N", -1.266, 3.79, 28.366], ["N", 1.796, 3.884, 28.664], ["N", 3.478, 1.216, 28.527], ["N", 6.391, 1.13, 28.39], ["N", 0.106, 1.211, 28.398], ["N", -2.806, 6.248, 28.448], ["N", 0.319, 6.413, 28.728], ["N", 3.316, 6.385, 28.646], ["Ta", 3.484, 4.584, 29.909], ["Ta", 6.381, 4.528, 29.826], ["Ta", 0.128, 4.558, 29.906], ["Ta", 1.764, 1.932, 29.711], ["Ta", 5.006, 2.11, 29.821], ["Ta", 7.856, 2.077, 29.836], ["Ta", -4.2, 7.399, 29.697], ["Ta", -1.383, 7.365, 29.691], ["Ta", 1.838, 7.497, 29.906], ["N", 3.28, 2.745, 31.092], ["N", 6.411, 2.894, 31.383], ["N", 0.366, 2.752, 31.151], ["N", 1.823, 0.259, 31.167], ["N", 4.724, 0.256, 31.066], ["N", 8.122, 0.258, 31.123], ["N", 4.958, 5.694, 31.1], ["N", -1.342, 5.685, 31.086], ["N", 1.806, 5.561, 30.883], ["Ta", 1.848, 3.916, 32.388], ["Ta", 4.732, 3.869, 32.358], ["Ta", -1.096, 3.876, 32.343], ["Ta", 0.342, 1.097, 32.547], ["Ta", 3.337, 1.099, 32.506], ["Ta", 6.411, 0.949, 32.349], ["Ta", 3.239, 6.375, 32.392], ["Ta", -2.777, 6.47, 32.512], ["Ta", 0.396, 6.378, 32.389], ["N", 1.852, 2.189, 33.694], ["N", 4.93, 2.037, 33.585], ["N", 7.916, 2.038, 33.576], ["N", 4.725, 7.229, 33.711], ["N", -1.097, 7.214, 33.71], ["N", 1.816, 7.166, 33.882], ["N", 3.238, 4.747, 33.881], ["N", 6.41, 4.618, 33.583], ["N", 0.424, 4.724, 33.867], ["Ta", 0.262, 2.862, 34.947], ["Ta", 3.421, 2.897, 34.953], ["Ta", 6.424, 2.894, 34.889], ["Ta", 7.917, 0.301, 34.952], ["Ta", 1.834, 0.243, 34.779], ["Ta", 4.881, 0.298, 34.945], ["Ta", 1.828, 5.543, 35.407], ["Ta", 4.94, 5.531, 34.949], ["Ta", -1.267, 5.485, 34.947], ["Cu", 7.585, 2.009, 37.071], ["Cu", 3.821, 6.978, 37.112], ["Cu", 3.989, 4.58, 37.129], ["Cu", 5.075, 2.316, 37.067], ["Cu", 1.574, 7.888, 37.13], ["Cu", 2.069, 3.093, 37.116], ["Cu", 3.17, 0.844, 37.024], ["Cu", -0.428, 6.562, 37.107], ["Cu", -0.088, 4.156, 37.13], ["Cu", 0.631, 1.106, 37.022], ["Cu", -2.928, 6.734, 37.023], ["Cu", 6.598, 4.347, 37.071], ["Cu", 6.408, 2.888, 39.14], ["Cu", 7.236, 0.46, 39.189], ["Cu", 3.194, 5.895, 39.183], ["Cu", 3.891, 3.378, 39.183], ["Cu", 4.691, 0.967, 39.11], ["Cu", 0.811, 6.553, 39.186], ["Cu", 1.433, 4.159, 39.191], ["Cu", 2.141, 1.638, 39.156], ["Cu", -1.723, 7.203, 39.156], ["Cu", -1.093, 4.817, 39.186], ["Cu", -0.258, 2.357, 39.113], ["Cu", -4.162, 7.771, 39.156], ["Cu", 5.605, 5.335, 39.111], ["Cu", 5.339, 3.898, 41.193], ["Cu", 6.053, 1.45, 41.194], ["Cu", 2.172, 6.968, 41.223], ["Cu", 2.874, 4.5, 41.223], ["Cu", 3.589, 2.027, 41.214], ["Cu", -0.312, 7.558, 41.212], ["Cu", 0.384, 5.127, 41.224], ["Cu", 1.117, 2.679, 41.214], ["Cu", 1.811, 0.228, 41.223], ["Cu", -2.114, 5.745, 41.214], ["Cu", -1.371, 3.293, 41.195], ["Cu", 8.55, 0.87, 41.217], ["Cu", 4.627, 6.359, 41.212]]}, "forms_with_N_moved_into_an_interface": {"method": "A separate search moved N from the plane just beneath either Ta face into the interface, and left vacancies. An N counts as moved if it ends beyond the outer Ta plane's mean height. In 405 relaxations, the learned potentials PET-MAD-XS and PET-MAD varied how many moved, their places and the crystals' translation. r²SCAN relaxed their lowest form for 4 counts of moved N. The share between the two faces is the potentials' choice, and an energy covers both. N wasn't taken from deeper planes or dissolved in a neighbour, so a lower form may well exist, and no barrier was calculated. The single points, transmissions and partings are made as for the given form, and the last two only where this one is lower.", "r²SCAN_energy_over_the_lowest_ideal_form_on_the_relaxations'_k_points_J_m2": {"1 N at the lower face and 0 at the upper": -0.07, "1 N at the lower face and 2 at the upper": -0.31, "2 N at the lower face and 2 at the upper": -0.47, "3 N at the lower face and 2 at the upper": -0.42}, "the_lowest": {"form": "At lower Cu | TaN, 2 N, for a plane's 9, lie 1.0 to 1.1 Å beyond the mean height of the TaN's outer Ta plane, and 2.0 to 2.1 Å from the nearest atom (Cu) of the other material. At TaN | upper Cu, 2 N, for a plane's 9, lie 1.0 Å beyond the mean height of the TaN's outer Ta plane, and 2.0 to 2.1 Å from the nearest atom (Cu) of the other material. That form also has another number of atoms at a conductor's face.", "atoms_added_to_the_lower_and_the_upper_lead's_perfect_face": [0, 0], "single_point_energy_over_the_given_form_J_m2": {"r²SCAN": -0.49, "PBEsol": -0.24, "RPBE": -0.42}, "specific_resistance_fOhm_m2": {"r²SCAN": 5.26, "PBEsol": 4.79, "LAK": 5.41}, "work_of_adhesion_with_the_moved_N_left_on_the_TaN_J_m2": {"lower Cu | TaN": {"r²SCAN": 2.99, "PBEsol": 3.23, "RPBE": 2.25}, "TaN | upper Cu": {"r²SCAN": 3.05, "PBEsol": 3.26, "RPBE": 2.28}}, "notes": ["Its work is counted to a bare face that keeps that N, whereas the given form's is counted to the ideal one. So it can be the smaller though this stack is lower, and a cut that takes the N from the TaN wasn't tried.", "The TaN's distortion and the other material's face can change too, so the changes in energy and resistance needn't be the moved N's alone."], "structure": {"about": "The relaxed slab. Its first 26 atoms and its next 26 are perfect crystal, which the lower and the upper lead continue.", "cell_A": [[9.1866, 0.0, 0.0], [-4.5933, 7.9558, 0.0], [0.0, 0.0, 53.0]], "atoms_A": [["Cu", 4.947, 4.08, 8.553], ["Cu", 4.24, 6.528, 8.553], ["Cu", 8.127, 1.02, 8.553], ["Cu", -1.767, 3.468, 8.553], ["Cu", -2.473, 5.916, 8.553], ["Cu", 1.413, 0.408, 8.553], ["Cu", 0.707, 2.856, 8.553], ["Cu", 0.0, 5.304, 8.553], ["Cu", -0.707, 7.752, 8.553], ["Cu", 3.18, 2.244, 8.553], ["Cu", 2.473, 4.692, 8.553], ["Cu", 1.767, 7.14, 8.553], ["Cu", 5.653, 1.632, 8.553], ["Cu", 3.887, 5.1, 6.5], ["Cu", 3.18, 7.548, 6.5], ["Cu", 7.067, 2.04, 6.5], ["Cu", 6.36, 4.488, 6.5], ["Cu", -3.533, 6.936, 6.5], ["Cu", 0.353, 1.428, 6.5], ["Cu", -0.353, 3.876, 6.5], ["Cu", -1.06, 6.324, 6.5], ["Cu", 2.827, 0.816, 6.5], ["Cu", 2.12, 3.264, 6.5], ["Cu", 1.413, 5.712, 6.5], ["Cu", 5.3, 0.204, 6.5], ["Cu", 4.593, 2.652, 6.5], ["Cu", 3.154, 7.626, 43.615], ["Cu", 3.86, 5.178, 43.615], ["Cu", 4.567, 2.73, 43.615], ["Cu", 5.274, 0.282, 43.615], ["Cu", 1.387, 5.79, 43.615], ["Cu", 2.094, 3.342, 43.615], ["Cu", 2.8, 0.894, 43.615], ["Cu", -1.086, 6.402, 43.615], ["Cu", -0.38, 3.954, 43.615], ["Cu", 0.327, 1.506, 43.615], ["Cu", -3.56, 7.014, 43.615], ["Cu", 6.334, 4.566, 43.615], ["Cu", 7.04, 2.118, 43.615], ["Cu", 6.687, 0.69, 45.668], ["Cu", 2.8, 6.198, 45.668], ["Cu", 3.507, 3.75, 45.668], ["Cu", 4.214, 1.302, 45.668], ["Cu", 0.327, 6.81, 45.668], ["Cu", 1.034, 4.362, 45.668], ["Cu", 1.74, 1.914, 45.668], ["Cu", -2.146, 7.422, 45.668], ["Cu", -1.44, 4.974, 45.668], ["Cu", -0.733, 2.526, 45.668], ["Cu", -0.026, 0.078, 45.668], ["Cu", 5.274, 5.586, 45.668], ["Cu", 5.98, 3.138, 45.668], ["Cu", 8.04, 0.864, 14.832], ["Cu", -1.785, 3.254, 14.741], ["Cu", -2.577, 6.053, 14.84], ["Cu", 1.339, 0.581, 14.767], ["Cu", 0.862, 2.944, 14.748], ["Cu", -0.198, 5.397, 14.74], ["Cu", -0.868, 7.783, 14.551], ["Cu", 3.279, 2.348, 14.538], ["Cu", 2.608, 4.684, 14.84], ["Cu", 1.623, 6.982, 14.777], ["Cu", 5.684, 1.47, 14.549], ["Cu", 5.122, 4.034, 14.771], ["Cu", 4.221, 6.508, 14.889], ["Cu", 7.078, 2.009, 12.624], ["Cu", 6.4, 4.497, 12.692], ["Cu", -3.564, 6.977, 12.724], ["Cu", 0.308, 1.459, 12.688], ["Cu", -0.364, 3.868, 12.675], ["Cu", -1.104, 6.314, 12.626], ["Cu", 2.779, 0.857, 12.571], ["Cu", 2.117, 3.287, 12.623], ["Cu", 1.387, 5.657, 12.691], ["Cu", 5.266, 0.138, 12.574], ["Cu", 4.649, 2.653, 12.571], ["Cu", 3.923, 5.082, 12.727], ["Cu", 3.136, 7.501, 12.725], ["Cu", 6.019, 3.065, 10.577], ["Cu", 5.297, 5.506, 10.639], ["Cu", 9.172, -0.005, 10.639], ["Cu", -0.71, 2.447, 10.593], ["Cu", -1.416, 4.886, 10.596], ["Cu", -2.141, 7.334, 10.593], ["Cu", 1.743, 1.84, 10.576], ["Cu", 1.049, 4.277, 10.594], ["Cu", 0.346, 6.704, 10.577], ["Cu", 4.234, 1.217, 10.566], ["Cu", 3.531, 3.677, 10.595], ["Cu", 2.822, 6.105, 10.639], ["Cu", 6.716, 0.595, 10.595], ["Ta", 2.668, 2.073, 17.096], ["Ta", -0.383, 2.111, 17.103], ["Ta", 5.73, 2.125, 17.117], ["Ta", 4.189, 4.787, 17.048], ["Ta", 1.133, 4.75, 17.114], ["Ta", -1.913, 4.754, 17.109], ["Ta", -3.493, 7.376, 17.062], ["Ta", 2.752, 7.389, 17.061], ["Ta", -0.36, 7.409, 17.143], ["N", 2.692, 3.9, 18.359], ["N", -0.388, 3.879, 16.07], ["N", 5.708, 3.93, 18.391], ["N", 4.233, 6.474, 18.345], ["N", 1.204, 6.528, 18.373], ["N", -1.983, 6.523, 18.384], ["N", 1.123, 1.169, 18.351], ["N", 7.245, 1.192, 18.337], ["N", 4.218, 1.204, 16.045], ["Ta", 4.196, 2.794, 19.454], ["Ta", 1.015, 3.039, 19.493], ["Ta", 7.399, 3.068, 19.472], ["Ta", 5.686, 5.677, 19.761], ["Ta", 2.724, 5.685, 19.69], ["Ta", -0.397, 5.511, 19.492], ["Ta", 2.808, 0.412, 19.476], ["Ta", 8.75, 0.285, 19.607], ["Ta", 5.624, 0.384, 19.548], ["N", 4.164, 4.557, 20.741], ["N", 1.158, 4.708, 20.809], ["N", -1.911, 4.748, 20.934], ["N", -3.412, 7.565, 20.763], ["N", 2.586, 7.474, 20.953], ["N", -0.398, 7.359, 20.93], ["N", 2.62, 2.119, 20.874], ["N", -0.402, 2.096, 20.942], ["N", 5.814, 2.19, 20.762], ["Ta", 5.596, 3.864, 22.167], ["Ta", 2.724, 3.9, 22.186], ["Ta", -0.292, 3.966, 22.302], ["Ta", -2.076, 6.62, 22.191], ["Ta", 4.263, 6.437, 22.042], ["Ta", 1.139, 6.352, 22.254], ["Ta", 4.286, 1.33, 22.19], ["Ta", 1.189, 1.116, 22.266], ["Ta", 7.074, 1.278, 22.262], ["N", 5.725, 5.621, 23.578], ["N", 2.783, 5.703, 23.55], ["N", -0.529, 5.814, 23.498], ["N", 2.811, 0.333, 23.53], ["N", 8.682, 0.266, 23.259], ["N", 5.61, 0.173, 23.484], ["N", 4.157, 2.999, 23.646], ["N", 1.213, 2.912, 23.467], ["N", 7.282, 3.118, 23.438], ["Ta", -1.803, 4.802, 24.866], ["Ta", 4.193, 4.788, 24.93], ["Ta", 1.082, 4.768, 24.612], ["Ta", -0.408, 7.422, 24.999], ["Ta", -3.546, 7.551, 24.701], ["Ta", 2.676, 7.544, 24.772], ["Ta", 5.855, 2.016, 24.664], ["Ta", 2.571, 1.98, 24.879], ["Ta", -0.405, 2.001, 24.725], ["N", -2.151, 6.54, 26.055], ["N", 4.188, 6.629, 26.119], ["N", 1.287, 6.428, 26.065], ["N", 4.258, 1.457, 26.043], ["N", 1.028, 1.254, 26.233], ["N", 7.333, 1.294, 26.225], ["N", 5.777, 3.83, 25.915], ["N", 2.57, 3.848, 25.978], ["N", -0.279, 3.75, 26.073], ["Ta", -0.438, 5.641, 27.206], ["Ta", 5.662, 5.555, 27.41], ["Ta", 2.724, 5.509, 27.42], ["Ta", 5.658, 0.335, 27.192], ["Ta", 2.756, 0.349, 27.213], ["Ta", 8.834, 0.366, 27.626], ["Ta", 7.193, 3.163, 27.378], ["Ta", 4.257, 3.181, 27.365], ["Ta", 1.234, 3.045, 27.527], ["N", -0.377, 7.397, 28.535], ["N", -3.292, 7.375, 28.655], ["N", 2.564, 7.385, 28.495], ["N", 5.721, 2.11, 28.637], ["N", 2.862, 2.038, 28.612], ["N", -0.487, 2.274, 28.695], ["N", -1.851, 4.903, 28.714], ["N", 4.234, 4.819, 28.915], ["N", 1.029, 4.897, 28.725], ["Ta", 1.156, 6.754, 29.97], ["Ta", -1.792, 6.668, 30.033], ["Ta", 4.173, 6.731, 29.913], ["Ta", 7.258, 1.127, 29.944], ["Ta", 4.25, 1.141, 30.014], ["Ta", 1.164, 1.309, 29.885], ["Ta", -0.452, 3.966, 30.135], ["Ta", 5.862, 3.899, 29.978], ["Ta", 2.594, 3.826, 29.851], ["N", 5.845, 0.401, 31.436], ["N", 2.581, 0.402, 31.347], ["N", 8.847, 0.447, 31.332], ["N", 7.156, 2.851, 31.286], ["N", 4.221, 3.079, 31.249], ["N", 1.248, 2.997, 31.291], ["N", -0.279, 5.879, 31.328], ["N", 5.716, 5.732, 31.23], ["N", 2.671, 5.677, 31.238], ["Ta", 2.812, 7.398, 32.711], ["Ta", -0.38, 7.641, 32.701], ["Ta", -3.558, 7.395, 32.705], ["Ta", -0.39, 2.279, 32.481], ["Ta", 5.605, 2.105, 32.702], ["Ta", 2.814, 2.103, 32.662], ["Ta", 1.078, 4.802, 32.502], ["Ta", -1.838, 4.778, 32.375], ["Ta", 4.217, 4.949, 32.654], ["N", 7.312, 1.343, 33.807], ["N", 4.209, 1.299, 36.112], ["N", 1.134, 1.339, 33.8], ["N", -0.407, 3.966, 33.838], ["N", 5.808, 3.954, 33.784], ["N", 2.625, 3.942, 33.797], ["N", 1.126, 6.564, 33.823], ["N", -1.872, 6.515, 33.779], ["N", 4.222, 6.589, 36.109], ["Ta", 8.814, 0.4, 35.068], ["Ta", 5.76, 0.432, 35.061], ["Ta", 2.696, 0.39, 35.048], ["Ta", 1.1, 3.077, 35.116], ["Ta", 7.315, 3.095, 35.128], ["Ta", 4.19, 3.061, 35.04], ["Ta", 2.697, 5.709, 35.058], ["Ta", -0.358, 5.667, 35.138], ["Ta", 5.745, 5.71, 35.053], ["Cu", 6.416, 4.392, 37.339], ["Cu", 7.128, 1.922, 37.416], ["Cu", 2.956, 7.527, 37.399], ["Cu", 4.035, 5.036, 37.398], ["Cu", 4.724, 2.652, 37.618], ["Cu", 5.133, 0.163, 37.623], ["Cu", 1.209, 5.787, 37.347], ["Cu", 2.203, 3.499, 37.412], ["Cu", 2.772, 1.053, 37.62], ["Cu", -1.291, 6.404, 37.418], ["Cu", -0.382, 3.944, 37.3], ["Cu", 0.424, 1.65, 37.343], ["Cu", -3.536, 7.216, 37.4], ["Cu", 5.321, 5.601, 39.454], ["Cu", 6.041, 3.131, 39.549], ["Cu", 6.669, 0.648, 39.53], ["Cu", 2.796, 6.138, 39.457], ["Cu", 3.542, 3.746, 39.527], ["Cu", 4.211, 1.295, 39.642], ["Cu", 0.293, 6.745, 39.555], ["Cu", 1.021, 4.348, 39.475], ["Cu", 1.706, 1.963, 39.552], ["Cu", -2.17, 7.446, 39.531], ["Cu", -1.431, 4.958, 39.476], ["Cu", -0.735, 2.532, 39.474], ["Cu", 9.114, 0.102, 39.454], ["Cu", 4.213, 6.599, 41.531], ["Cu", 4.926, 4.162, 41.568], ["Cu", 5.644, 1.708, 41.597], ["Cu", 1.743, 7.197, 41.568], ["Cu", 2.44, 4.763, 41.554], ["Cu", 3.138, 2.327, 41.598], ["Cu", -0.739, 7.804, 41.598], ["Cu", -0.03, 5.361, 41.573], ["Cu", 0.666, 2.934, 41.573], ["Cu", 1.371, 0.481, 41.568], ["Cu", -2.5, 5.983, 41.554], ["Cu", -1.784, 3.545, 41.573], ["Cu", 8.101, 1.095, 41.555]]}}}, "run_times": ["r²SCAN relaxation of a bulk crystal, in our DFT code, 2 runs (1 to 2 atoms): 4 to 6 s each on 8 vCPUs (AMD EPYC).", "r²SCAN relaxation of the bulk crystals on their common plane lattice, in our DFT code (2 atoms): 31 s on 8 vCPUs (AMD EPYC).", "search for the stack's forms with the learned potentials PET-MAD-XS and PET-MAD, 2 runs (265 atoms): 2,573 to 4,239 s each on 16 vCPUs (AMD EPYC, Intel Xeon).", "r²SCAN relaxation of the stack, in our DFT code, 6 runs (263 to 265 atoms): 123 to 459 s each on one H200.", "r²SCAN single point of a strained bulk crystal, in our DFT code (1 atoms): 18 s on 8 vCPUs (AMD EPYC).", "r²SCAN single point, in our DFT code, 4 runs (65 to 265 atoms): 58 to 243 s each on one H200.", "r²SCAN relaxation of one of the parted halves, in our DFT code (199 atoms): 53 s on one H200.", "PBEsol relaxation of a bulk crystal, in our DFT code (1 atoms): 6 s on 8 vCPUs (AMD EPYC).", "PBEsol single point, in our DFT code, 3 runs (65 to 263 atoms): 23 to 129 s each on one H200.", "RPBE relaxation of a bulk crystal, in our DFT code (1 atoms): 6 s on 8 vCPUs (AMD EPYC).", "RPBE single point, in our DFT code, 3 runs (65 to 263 atoms): 22 to 128 s each on one H200.", "r²SCAN relaxation of one of the parted halves, in our DFT code (65 atoms): 106 s on 16 vCPUs (AMD EPYC).", "PBEsol single point of a strained bulk crystal, in our DFT code (1 atoms): 11 s on 16 vCPUs (AMD EPYC).", "RPBE single point of a strained bulk crystal, in our DFT code (1 atoms): 15 s on 16 vCPUs (AMD EPYC).", "r²SCAN transmission in our DFT code, 2 runs (393 to 395 atoms): 220 to 230 s each on one H200.", "PBEsol transmission in our DFT code (393 atoms): 196 s on one H200.", "LAK transmission in our DFT code (393 atoms): 255 s on one H200.", "search for forms with N moved into an interface with the learned potentials PET-MAD-XS and PET-MAD (265 atoms): 2,417 s on 16 vCPUs (Intel Xeon).", "r²SCAN relaxation of the stack, in our DFT code, 4 runs (265 atoms): 110 to 191 s each on one H100.", "r²SCAN single point, in our DFT code, 4 runs (65 to 265 atoms): 50 to 274 s each on one H100.", "PBEsol single point, in our DFT code, 3 runs (200 to 265 atoms): 108 to 138 s each on one H100.", "RPBE single point, in our DFT code, 5 runs (65 to 265 atoms): 28 to 144 s each on one H100.", "r²SCAN relaxation of one of the parted halves, in our DFT code, 4 runs (65 to 200 atoms): 13 to 92 s each on one H100.", "r²SCAN single point, in our DFT code, in which at least one calculation stopped for want of memory: 956 s on 16 vCPUs (AMD EPYC).", "PBEsol single point, in our DFT code, 2 runs (65 atoms): 579 to 657 s each on 16 vCPUs (AMD EPYC).", "RPBE single point, in our DFT code, in which at least one calculation stopped for want of memory, 2 runs: 297 to 633 s each on 16 vCPUs (AMD EPYC, AMD EPYC 9755).", "r²SCAN single point, in our DFT code (65 atoms): 1,670 s on 16 vCPUs (AMD EPYC).", "r²SCAN transmission in our DFT code (395 atoms): 258 s on one H100.", "PBEsol transmission in our DFT code (395 atoms): 222 s on one H100.", "LAK transmission in our DFT code (395 atoms): 281 s on one H100."]}